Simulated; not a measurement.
{"formula": "Ba6Hf5S16", "space_group": "I4/mmm", "property": "vacancy", "of": {"defect": "Hf vacancy", "charge": 0}, "method": {"name": "r²SCAN+rVV10 supercell, relaxed in a fixed cell", "program": "dft", "known_error": "In 25 pure metals the vacancy's energy was 0.3 eV from the measured one on average and up to 1.1 eV off, and five vacancies other than O's in compounds with a gap were 0.2 to 1.1 eV too low; no alloy or metallic compound was checked, and of magnetic compounds only two oxides, whose O vacancies were 0.3 and 0.9 eV too high."}, "notes": ["Only the neutral defect was calculated, though in a crystal with a gap a charged one may cost less.", "An element's sites are numbered in the order in which the structure lists them.", "The values leave out spin–orbit coupling."], "caution": "The crystal's structure or ground state is in some doubt; see the notes after the results.", "values": {"formation_energy_with_its_atom_put_in_its_element_eV": null, "element_as": null, "change_of_net_moment_muB": null}, "structure": {"cell": {"a": 4.968, "c": 55.343}, "sites": [["Ba", "4e", 0, 0, 0.2821], ["Ba", "4e", 0, 0, 0.3672], ["Ba", "4e", 0, 0, 0.4555], ["Hf", "2a", 0, 0, 0], ["Hf", "4e", 0, 0, 0.0903], ["Hf", "4e", 0, 0, 0.1813], ["S", "4c", 0, 0.5, 0], ["S", "4e", 0, 0, 0.045], ["S", "4e", 0, 0, 0.135], ["S", "4e", 0, 0, 0.2261], ["S", "8g", 0, 0.5, 0.0897], ["S", "8g", 0, 0.5, 0.1788]], "relaxed_in": "r²SCAN+rVV10", "starting_structure": "a calculated one from the Materials Project"}, "ground_state": {"method": "r²SCAN+rVV10", "program": "dft", "energy_above_hull_meV_per_atom": 17, "magnetic_order": "none"}, "notes_on_the_results": {"notes": ["Its energy isn't settled. Of the 114 atoms over 5.5 Å away, it moves 10 by more than the 0.5 Å that is allowed. The largest such move is S's 0.63 Å, so the supercell may be too small for it, or the crystal unstable. The crystal itself has a lower form, into which the defect lets it relax. With the atom put back, the supercell of 135 atoms relaxes to 7 meV per atom under the crystal, or 0.96 eV in all. There S has moved furthest, by 0.53 Å, and to within 0.1 Å the space group is P1. In a supercell of 135 atoms that repeats every 11.1 Å, the calculation gave 7.24 eV for the vacancy on Hf1, against hcp Hf (space group P6_3/mmc). The vacancy is set against the supercell relaxed without it, which lies 0.96 eV under the undistorted crystal. A lone vacancy's energy in this crystal may be very different, so nothing here counts as a value. A learned potential (PET-OMat) finds the crystal itself ready to distort, as DFT does, so DFT started from the undistorted crystal. There was no general search for other minima, and one may be lower. 22 further starting structures for DFT had a new bond or two between the vacancy's anions, or one anion moved into the empty site. One of the first kind gave the lowest form. Its lead over the other forms may include the crystal's own gain.", "The remaining notes are on the crystal's structure and ground state.", "At its size, the gap in r²SCAN+rVV10 is typically 20 to 40% too narrow, by our tests, and can be under half the real one."]}, "run_times": {"this_property": ["The learned potential PET-OMat, relaxations of a supercell with a vacancy (134 atoms, 3 defect positions): 3.0 min on 16 vCPUs (AMD EPYC).", "r²SCAN+rVV10 relaxation in a fixed cell, 30 runs (4 k-points): from 2.7 min (134 atoms, 10 steps) to 9.8 min (134 atoms, spin-polarised, 12 steps) on 16 vCPUs (AMD EPYC), summing to 2.8 h.", "r²SCAN+rVV10 single point, 56 runs: from 91 s (134 atoms, 4 k-points, spin-polarised) to 4.6 min (134 atoms, 16 k-points) on 16 vCPUs (AMD EPYC), summing to 2.5 h.", "r²SCAN+rVV10 single point, 2 runs (27 atoms): 37 s (20 k-points) and 90 s (80 k-points) on 4 vCPUs (Intel Xeon 6975P-C).", "Together these used 86 vCPU-hours.", "Its runs, timed or not, include those on the perfect crystal, but not any shared ones behind its element's energy."]}}